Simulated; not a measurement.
{"formula": "CaGeI4", "space_group": "C2/m", "property": "one free layer's structure and bands, and the energy to peel it off the crystal", "method": {"name": "r²SCAN+rVV10, with HSE06 for the gap that is marked so", "program": "dft", "known_error": "In our tests its exfoliation energies lay within the wide scatter of measurements for three crystals and 35% under the one measurement for a fourth, the gaps of 11 monolayers were on average a fifth narrower than tunnelling spectra give on a substrate (which itself narrows them), and the ionisation energies of three dichalcogenides were within 0.15 eV of the usual values on a substrate, so that with the narrow gaps their affinities came out 0.4 to 0.6 eV too large, while wide-gap BN's ionisation energy was 1.5 eV too small. Those tests were all without HSE06."}, "notes": ["Here k is in the reciprocal vectors of the layer's cell.", "The layer's other figures leave out spin–orbit coupling.", "The shortest contact between the crystal's layers is I–I.", "The layer was relaxed with about 14 Å of vacuum between its images, keeping its symmetry, and wasn't tested for distortions or unstable vibrations. Its cell is converged to about 0.3% by its stress, with any steps made between relaxations in fixed cells.", "The space group and the ground state are the bulk crystal's, as are the sizes of the errors in the later notes, though their warnings about the method hold for the layer too.", "The remaining notes are on the crystal's structure and ground state.", "The gap of a halide in r²SCAN+rVV10 is typically 25 to 35% too narrow, by our tests.", "With spin–orbit coupling a gap in r²SCAN+rVV10 is usually too narrow, so it needn't be nearer the real one than the gap without."], "caution": "Some of these results are doubtful; see the notes after them.", "values": {"exfoliation_energy_meV_per_Å2": 11.7, "exfoliation_energy_meV_per_atom": 64, "layer_band_gap_eV": 2.84, "layer_gap_is_direct": false, "layer_least_direct_gap_eV": 3.05, "layer_valence_top_at": "a point near k = (0.15, 0.5)", "layer_conduction_bottom_at": "Γ", "layer_band_gap_hse06_eV": 3.27, "layer_band_gap_with_spin_orbit_eV": 2.75, "layer_ionisation_energy_eV": 6.35, "layer_electron_affinity_eV": 3.51, "layer_magnetic_order": "none", "layer_thickness_between_outermost_nuclei_Å": 3.54, "layer_strain_when_freed_percent": 0.0, "layer_spacing_in_the_crystal_Å": 6.92, "shortest_contact_between_layers_Å": 4.19}, "structure": {"free_layer": {"layer_group_in_its_standard_setting": "p2/m11", "cell": {"a": 4.338, "b": 7.576, "gamma": 90.0}, "columns": ["element", "x", "y", "height_Å"], "atoms": [["Ca", 0.0, 0.0, 0.0], ["Ge", 0.5, 0.5, 0.0], ["I", 0.5, 0.8226, -1.772], ["I", 0.0, 0.3418, -1.734], ["I", 0.0, 0.6582, 1.734], ["I", 0.5, 0.1774, 1.772]], "relaxed_in": "r²SCAN+rVV10"}, "bulk_crystal": {"cell": {"a": 15.757, "b": 4.338, "c": 7.576, "beta": 118.54}, "sites": [["Ca", "2a", 0, 0, 0], ["Ge", "2d", 0, 0.5, 0.5], ["I", "4i", 0.1258, 0, 0.7831], ["I", "4i", 0.3728, 0, 0.6962]], "relaxed_in": "r²SCAN+rVV10", "starting_structure": "a calculated one, made by putting other elements into a structure from the Materials Project or the Crystallography Open Database and relaxing it with the learned potential PET-OMat"}}, "ground_state": {"method": "r²SCAN+rVV10", "program": "dft", "energy_above_hull_meV_per_atom": 7, "magnetic_order": "none"}, "notes_on_the_results": {"notes": ["Where the edges lie is less sure than the gap, since other valleys may come close.", "In HSE06, by the DFT code, at the same positions and without spin–orbit coupling, the layer's gap is 3.27 eV, indirect by 0.24 eV. The crystal's gap in HSE06 is 3.03 eV.", "In the DFT code's r²SCAN+rVV10, the layer's gap is 2.75 eV with spin–orbit coupling and 2.84 eV without."]}, "run_times": {"this_property": ["r²SCAN+rVV10 single point, 10 runs (6 atoms): from 15 s (15 k-points, cell with vacuum) to 21 s (72 k-points) on 4 vCPUs (Intel Xeon), summing to 3.0 min.", "r²SCAN+rVV10 relaxation in a fixed cell, 3 runs (6 atoms, 18 k-points, cell with vacuum, 4 steps): 16 to 42 s each on 4 vCPUs (Intel Xeon), summing to 80 s.", "r²SCAN+rVV10 single point with band energies, 4 runs (6 atoms, cell with vacuum): from 14 s (18 k-points, bands at 45 k-points) to 20 s (16 k-points, bands at 45 k-points) on 16 vCPUs (Intel Xeon), summing to 70 s.", "r²SCAN+rVV10 single point with band energies, 2 runs (6 atoms, bands at 17 k-points, cell with vacuum): 20 s (18 k-points) and 22 s (16 k-points) on 4 vCPUs (Intel Xeon).", "HSE06 single point with band energies (6 atoms, 18 k-points, bands at 8 k-points): 29 s on 32 vCPUs (Intel Xeon).", "HSE06 single point with band energies (6 atoms, 48 k-points, bands at 4 k-points): 22 s on 16 vCPUs (Intel Xeon).", "r²SCAN+rVV10+SOC single point with band energies (6 atoms, 15 k-points, bands at 14 k-points, cell with vacuum): 14 s on 16 vCPUs (Intel Xeon).", "Together these used 64 vCPU-minutes."]}}